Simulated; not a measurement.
{"formula": "NaAlSi3O8", "space_group": "P-1", "property": "refractive index and optical absorption", "method": {"name": "r²SCAN by independent particles, moved to HSE06's gap, without excitons, local fields, phonons or spin–orbit coupling", "program": "dft", "known_error": "In our tests on 54 crystals with direct gaps over 1.2 eV, it missed the refractive index measured below the gap by 3% on average, while Abbe numbers were about a quarter too high, and absorption near the edge was often only half the measured."}, "notes": ["The onsets share the error of HSE06's gap. In our tests on 19 crystals other than halides to which it gave over 6 eV, HSE06 missed the measured gap, mostly an edge of absorption, by 0.65 eV on average, and was usually too narrow.", "The remaining notes are on the crystal's structure and ground state.", "The gap in r²SCAN is typically 20 to 30% too narrow, by our tests."], "structure": {"cell": {"a": 7.174, "b": 7.429, "c": 7.714, "alpha": 115.16, "beta": 107.47, "gamma": 100.48}, "sites": [["Na", "2i", 0.1448, 0.2747, 0.2521], ["Al", "2i", 0.2077, 0.842, 0.1764], ["Si", "2i", 0.237, 0.1823, 0.8252], ["Si", "2i", 0.3123, 0.5807, 0.7996], ["Si", "2i", 0.3595, 0.7965, 0.5599], ["O", "2i", 0.0338, 0.1225, 0.8656], ["O", "2i", 0.1898, 0.7063, 0.9198], ["O", "2i", 0.2245, 0.3288, 0.7176], ["O", "2i", 0.2599, 0.9683, 0.6704], ["O", "2i", 0.2679, 0.7081, 0.3108], ["O", "2i", 0.278, 0.5902, 0.5848], ["O", "2i", 0.3892, 0.1025, 0.3198], ["O", "2i", 0.4376, 0.317, 0.0538]], "relaxed_in": "r²SCAN", "starting_structure": "a measured one from the Crystallography Open Database"}, "values": {"refractive_index_at_long_wavelengths": 1.52, "electronic_permittivity": 2.3, "refractive_index_at_589_nm": 1.53, "birefringence_at_long_wavelengths": 0.005, "birefringence_at_589_nm": 0.005, "abbe_number": 83, "onset_of_direct_absorption_at_1_per_μm_eV": 7.9, "onset_above_band_gap_eV": 1.03, "onset_of_direct_absorption_at_10_per_μm_eV": 8.76, "direct_absorption_at_589_nm_per_μm": 0, "efficiency_of_an_ideal_solar_cell_0.5_μm_thick_by_direct_absorption_percent": 0.0}, "measured": ["Measured: refractive index 1.53 (albite, at 589 nm, average index).", "Measured: refractive index 1.529 (albite, average).", "Measured: refractive index 1.529 (albite, average index).", "Measured: size of the birefringence 0.008 (albite, single crystal, visible).", "Measured: size of the birefringence 0.008 (albite)."], "ground_state": {"method": "r²SCAN", "program": "dft", "energy_above_hull_meV_per_atom": 0, "magnetic_order": "none"}, "notes_on_the_results": {"notes": ["Every transition is moved up by 1.15 eV, which makes the least direct gap 6.96 eV, as in HSE06. The band gap in HSE06 is 6.87 eV, and without phonons nothing is absorbed between the two.", "The transition across r²SCAN's least direct gap, at Γ, is weak: its Kane energy 2|p|²/m is 0.06 eV, as a mean over polarisations. That is summed over the 2 transitions within about 0.03 eV of the lowest. The first transition at that point whose mean Kane energy is 1 eV or more lies 1.04 eV higher.", "Direct absorption that is under 1 per μm, but can still matter in a thick piece, begins at the least direct gap of 6.96 eV.", "Some polarisation reaches 1 per μm at 7.76 eV, and at 8.05 eV all of them do, a spread of 0.30 eV. The first polarisation lies nearly perpendicular to the ac plane and the last at 41° from a, 86° apart.", "Up to 14 eV, the mean ε₂, smoothed, has a peak of 2.7 at 11.7 eV."]}, "run_times": {"this_property": ["HSE06 single point with band energies (26 atoms, 3×3×3 k-mesh, bands at 7 k-points): 29 s on 16 vCPUs (AMD EPYC).", "r²SCAN single point with independent-particle optics, 2 runs (26 atoms, 4×4×4 k-mesh): 17 s (1 k-point for the optics, 52 empty bands) and 3.8 min (79 empty bands) on 16 vCPUs (AMD EPYC).", "Together these used 73 vCPU-minutes."]}}